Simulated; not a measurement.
{"formula": "KLiPO3F·H2O", "space_group": "P2_1/c", "property": "lattice thermal conductivity", "of": {"temperature_K": 600}, "method": {"name": "the phonons' Boltzmann equation with three-phonon, four-phonon and isotope scattering, and wave-like tunnelling between branches, on forces from r²SCAN", "program": "The DFT code, phono3py 4.13 and FourPhonon 1.3, with our own scripts for the force constants", "known_error": "In our tests near 300 K, some in PBEsol, crystals that were too anharmonic for this method or had imaginary modes came out at 0.3 to 4 times the measured value."}, "notes": ["The crystal is taken as perfectly ordered, and any mixing of its elements on one kind of site, as in a solid solution, would usually lower the conductivity, and greatly if their masses differ widely.", "An element's sites are numbered in the order in which the structure lists them.", "Wavevectors q are in the reciprocal axes of the conventional cell.", "The remaining notes are on the crystal's structure and ground state.", "The gap in r²SCAN is typically 20 to 30% too narrow, by our tests."], "caution": "Some of these results are doubtful; see the notes after them.", "values": {"conductivity_W_per_m_K": null}, "structure": {"cell": {"a": 5.392, "b": 7.406, "c": 12.427, "beta": 108.9}, "sites": [["K", "4e", 0.1637, 0.2232, 0.3436], ["Li", "4e", 0.3193, 0.0406, 0.6371], ["H", "4e", 0.3607, 0.5945, 0.6586], ["H", "4e", 0.456, 0.1038, 0.1581], ["P", "4e", 0.2418, 0.727, 0.9492], ["O", "4e", 0.019, 0.6245, 0.8671], ["O", "4e", 0.2694, 0.704, 0.0739], ["O", "4e", 0.4452, 0.005, 0.209], ["O", "4e", 0.5008, 0.7118, 0.9265], ["F", "4e", 0.1633, 0.5647, 0.4241]], "relaxed_in": "r²SCAN", "starting_structure": "a calculated one from the Materials Project"}, "ground_state": {"method": "r²SCAN", "program": "dft", "energy_above_hull_meV_per_atom": 36, "magnetic_order": "none"}, "notes_on_the_results": {"notes": ["The conductivity isn't settled, since the calculation gives its phonons a mean width of 24.0% of their frequencies, counting none as over 100%, which is too wide for the method, whose limit is 8%. That width may be the method's error, since the crystal has stiff bonds, with phonons up to 3480 cm⁻¹, and where such bonds swing, as in a molecular ion, this method can overstate four-phonon scattering. Without four-phonon scattering, whose calculated rates are unsure once they are so high, the mean width would be 5.1%. The fitted force constants give no imaginary phonon.", "The solution itself came to 1.29 W/(m K), as a mean over directions. That and the figures below may be far off, and count as no values. In our tests, crystals that were too anharmonic mostly came out at 0.4 to 0.9 times their measured conductivities, but CuI at 4 times. The force constants were fitted to the forces in 70 randomly displaced supercells, with Born charges found by perturbation theory with r²SCAN.", "By direction, the solution came to 0.94 W/(m K) along a, 1.61 along b and 1.26 along c, and its principal values are 0.94, 1.32 and 1.61. The lowest lies 5° from a.", "The heat capacity is 2.84 MJ/(m³ K). In displacements as large as classical thermal motion's, the cubic forces are 23% of the harmonic ones. The strongest bonds set that figure, which says little of a loosely held atom. Over all the modes, most of which carry little heat, the phonons' widths are on average 24.0% of their frequencies, and would be 5.1% without four-phonon scattering. Four-phonon collisions make 45% of the scattering of those that carry the heat.", "Half of the heat is carried by phonons below 49 cm⁻¹, and nine tenths below 191, in a spectrum that reaches 3480 and whose widest gap runs from 1688 to 3393. Half is carried by free paths of over 2.2 nm, in modes that hold 0.55% of the heat capacity. Half is carried by phonons that are faster than 2.3 km/s, and half by those that live longer than 0.79 ps. These medians follow whichever modes still carry the heat, so more scattering can raise them.", "By frequency, in steps of 50 cm⁻¹ from zero, the shares of the heat are 53, 28, 6, 3, 2, 0, 0, 1, 1 and 1%, with 5% above 500. By branch, counted from the lowest at each wavevector, the first 6 carry 20, 28, 16, 7, 3 and 1%, and the other 114 together 25%.", "These are the 8 modes with the largest shares of the heat on this mesh of 105 wavevectors, each with its number of equivalent wavevectors, its frequency, speed and lifetime, and their joint share: branch 2 at q = (1/7, 0, −1/3), ×2, 29 cm⁻¹, 3.2 km/s, 3.2 ps, 5.2%; branch 2 at q = (0, 1/5, 0), ×2, 27 cm⁻¹, 3.0 km/s, 3.2 ps, 4.1%; branch 2 at q = (1/7, 0, 0), ×2, 28 cm⁻¹, 3.4 km/s, 2.5 ps, 4.0%; branch 2 at q = (0, 0, 1/3), ×2, 28 cm⁻¹, 2.7 km/s, 3.2 ps, 3.8%; branch 3 at q = (1/7, 0, −1/3), ×2, 51 cm⁻¹, 4.5 km/s, 1.1 ps, 3.3%; branch 4 at q = (0, 0, 1/3), ×2, 50 cm⁻¹, 4.0 km/s, 1.2 ps, 3.1%; branch 3 at q = (1/7, 0, 0), ×2, 43 cm⁻¹, 3.9 km/s, 1.3 ps, 2.9%; branch 2 at q = (1/7, 1/5, 0), ×4, 39 cm⁻¹, 3.0 km/s, 1.1 ps, 2.5%. The modes nearest Γ also stand for the longer waves that the mesh misses, so their shares, and those of the lowest frequencies, depend on the mesh. The four-phonon rates are sampled at random, so the lifetime and share of a mode that is scattered mostly that way can be far off.", "It would be 21% higher without four-phonon scattering, the same with one isotope of each element, and the same by relaxation times, which treat every collision as resisting the flow. Tunnelling between modes gives 84% of it, or 1.1 W/(m K), which is left out of the shares of the heat above. Our own correction for the longest sound waves, which phono3py's mesh samples poorly, gives 3% of the conductivity. In grains of 100 nm, whose walls scatter every phonon, it is 1.28 W/(m K), or 99% as much. That includes 1.1 W/(m K) of tunnelling, which was calculated again with the walls' scattering added to the modes' widths. Of the heat in those grains, tunnelling aside, half is carried below 49 cm⁻¹ and nine tenths below 216, and the lowest three branches carry 63%. With tunnelling, the conductivity within such a grain is 0.93 W/(m K) along a, 1.60 along b and 1.24 along c. Tunnelling isn't calculated again for the mean values without four-phonon scattering and with one isotope of each element, but is held at 1.1 W/(m K).", "By the fitted force constants, the lowest optical mode at Γ is 54 cm⁻¹, moving the atoms mostly along a, with 34% of its kinetic energy on O (11% on O2 and 11% on O4), 31% on K, 21% on P and 11% on F; and the lowest mode of the waves that double the cell, at q = (0, 0, 1/2), is 31 cm⁻¹, moving the atoms mostly along a, with 39% of its kinetic energy on O (10% on O1 and 10% on O4), 25% on K, 19% on P and 13% on F. Under 40 cm⁻¹ the fit can be off by tens of cm⁻¹, and can hide a weak instability. A mode can be low because its atoms are heavy, so these shares needn't show which atom is held most loosely.", "At 600 K its phonons are strongly damped. Heat then also shifts their frequencies, which is left out, and can change the value by a third or more. The widths and the four-phonon share may be too high, and the conductivity too low, since the crystal has stiff bonds, with phonons up to 3480 cm⁻¹, and where such bonds swing, as in a molecular ion, this method can overstate four-phonon scattering. Hydrogen's zero-point motion is large, and its effect on the force constants is left out. In our test, r²SCAN gave LiH 1.5 times its measured conductivity, and NaH 3 times a pressed pellet's.", "A separate calculation of its harmonic spectrum, by frozen waves, found no imaginary mode at its own wavevectors."]}, "run_times": {"this_property": ["Drawing of randomly displaced supercells: 5 s on 4 vCPUs (AMD EPYC).", "r²SCAN single point, 74 runs: from 7 s (120 atoms, 2 k-points) to 66 s (200 atoms, 6 k-points) on 16 vCPUs, summing to 25 min.", "r²SCAN DFPT permittivity and Born charges with their ground state (40 atoms, 24 k-points, further k-points of its own for the field's response): 31 s on 16 vCPUs (Intel Xeon).", "phono3py and FourPhonon, phonon Boltzmann transport with three-phonon scattering and randomly sampled four-phonon processes, after a fit of force constants to given forces (40 atoms, 105 three-phonon q-points): 13 min on 16 vCPUs (AMD EPYC).", "Together these used 10 vCPU-hours."]}}